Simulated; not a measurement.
{"formula": "KSr2F6", "space_group": "Immm", "property": "effective masses", "method": {"name": "r²SCAN without spin–orbit coupling or phonons, as the bare bands' conductivity masses, averaged over each edge's carriers at 300 K", "program": "The DFT code and BoltzTraP2 26.3.1"}, "notes": ["A carrier's mass is the harmonic mean over directions.", "The distance to the next band is the least at one k-point, among the states within 0.1 eV of the edge.", "A density-of-states mass is that of one band with both spins which would hold as many carriers.", "The moments are held in their order, which a real crystal may have lost at 300 K. Another order, even of nearly the same energy, can halve or double a heavy mass.", "Values are capped at 50 mₑ. A heavier mass is only rough, and the interpolation's noise can make it far too light.", "Coordinates of k are in the reciprocal axes of the conventional cell.", "The remaining notes are on the crystal's structure and ground state.", "Where the moments lie on non-metals, the gap in r²SCAN can be far narrower than a hybrid functional's.", "r²SCAN can choose the wrong magnetic order, or give one to a crystal that really has none."], "caution": "Some of these results are doubtful; see the notes after them.", "values": {"electron_mass_mₑ": 4.2, "electron_masses_by_direction_mₑ": {"along b": 1.8, "along a": 6.0, "along c": "over 50"}, "electron_density_of_states_mass_mₑ": 4.5, "effective_density_of_conduction_states_at_300_K_per_cm3": 2.4e+20, "conduction_bottom_at": "zone-boundary point k = (0, 0.5, 0.5)", "distance_to_the_next_conduction_band_of_its_spin_eV": "over 5", "distance_to_the_conduction_bottom_of_the_other_spin_eV": "over 5", "hole_mass_mₑ": 3.9, "hole_masses_by_direction_mₑ": {"along b": 1.5, "along a": 15, "along c": 46}, "hole_density_of_states_mass_mₑ": 8.3, "effective_density_of_valence_states_at_300_K_per_cm3": 6e+20, "valence_top_at": "zone-boundary point k = (0, 0, 1)", "distance_to_the_next_valence_band_of_its_spin_eV": 0.01, "distance_to_the_valence_top_of_the_other_spin_eV": 0.0}, "structure": {"cell": {"a": 3.997, "b": 5.881, "c": 13.228}, "sites": [["K", "2a", 0, 0, 0], ["Sr", "4i", 0, 0, 0.3178], ["F", "4h", 0, 0.1666, 0.5], ["F", "8l", 0, 0.2524, 0.1702]], "relaxed_in": "r²SCAN", "starting_structure": "a calculated one from the Alexandria database"}, "ground_state": {"method": "r²SCAN", "program": "dft", "energy_above_hull_meV_per_atom": 51, "magnetic_order": "ferromagnetic", "kind_of_order_is_decided_in_this_method": false}, "notes_on_the_results": {"notes": ["Electrons, whose edge lies at the zone-boundary point k = (0, 0.5, 0.5): 1.84 mₑ along b, 5.97 along a and over 100000 along c, with a harmonic mean of 4.22. Their density-of-states mass, that of one band with both spins which would hold as many carriers as all their valleys do, is 4.51 mₑ. At the edge's own wavevector, the next band of its spin lies 7.49 eV higher. Among the states within 0.1 eV of the edge, that vertical distance falls to about 6.75 eV. The other spin's edge lies about 6.15 eV higher.", "The gap of these bands, 1.01 eV, is well under HSE06's, 2.81, so their edges may be other states than the real ones, or have other shapes.", "The remaining notes are on the crystal's structure and ground state.", "The magnetic order is undecided, since the lowest states are too close to rank with confidence.", "The gap depends on the order: in r²SCAN and on the same k-points, another state, with opposed spins and no net moment, has a gap that is 0.10 eV wider."], "on_the_method": {"known_error": "We have no test on magnets or on bands as narrow as its electrons' and holes', whose masses depend strongly on the functional, and whose real carriers often hop as small polarons."}}, "run_times": {"this_property": ["r²SCAN single point with band energies, 5 runs (9 atoms, 432 k-points, spin-polarised): from 13 s (bands at 77 k-points) to 37 s (bands at 320 k-points) on 16 vCPUs (Intel Xeon), summing to 2.1 min.", "BoltzTraP2, band interpolation and Boltzmann transport (9 atoms, 13 bands, 503 irreducible k-points): 12 s on 4 vCPUs (AMD EPYC).", "Together these used 34 vCPU-minutes."]}}